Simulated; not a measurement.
{"property": "core-level binding energies and their shifts (XPS)", "surface": "amorphous HfO₂ with 6.7 OH per nm²", "species": "TaF5 (tantalum pentafluoride), adsorbed whole. Its Ta is bonded to 2 O of the surface; 2 of its F are each bonded to 1 Hf of the surface. It accepts 1 hydrogen bond.", "series": ["Core levels after adsorption of compounds of Ta on amorphous HfO₂ with 6.7 OH per nm², changing the ligands", "Core levels after adsorption of TaF5 on hydroxylated amorphous oxides, changing the oxide"], "slab": "The slab was cut from a glass that the learned potential PET-MAD-S 1.6 quenched from the melt, and that r²SCAN+rVV10 relaxed to zero stress. Its lower part is held, and carries three split water molecules. That potential placed the water, and annealed the slab, and r²SCAN+rVV10 then chose among several forms. Here its cell has 63 O, 28 Hf, 14 H, Ta and 5 F in all, on 1.19 nm², which makes 0.84 of the added species per nm². This is one patch of 1.2 nm² of one glass, whose sites differ from each other and from other patches'.", "definition": "A binding energy is the energy that takes one electron out of that atom's core shell, with the other electrons relaxed and the nuclei held, as in the main line of an X-ray photoelectron spectrum (XPS). It counts from the clean face's vacuum level, with the substrate's own lines held where they are on the clean face, as spectra are aligned in practice. A measured spectrum counts from the sample's Fermi level, and so lies several eV lower, so it's the distances between the lines here, the substrate's included, that compare with one. A shift is this line less the other, so that a positive one is a higher binding energy. Its initial-state part is the change in the depth of the shell's Kohn–Sham level without a hole, and its final-state part is the rest, which is negative where the hole is better screened. Satellites, multiplets and vibrations are left out.", "method": "Plane-wave PAW DFT in VASP 6.6.1, in r²SCAN, HSE06 and PBEsol, all on that one structure, with a cutoff of 450 eV, real-space projectors, Gaussian smearing of 0.05 eV, the Γ point, and the Coulomb kernel cut off across the vacuum. The PAW files are O, Hf_sv_GW, H, Ta_pv and F. Each energy is the difference of two self-consistent total energies, with and without the hole (ΔSCF). The hole is spherical and has no spin, and the rest of the core is frozen. The runs have no spin. The electron leaves the slab. Our own classical correction turns the thin slab, with a hole in every cell, into a thick solid with one hole. It treats the hole as a charge in a layered dielectric (after Komsa and Pasquarello, Phys. Rev. Lett. 110, 095505, 2013), whose permittivity is the slab's own answer to a field in r²SCAN. With a hole the bands' fillings are held, with few or no empty bands, so VASP's warnings of too few bands and of their order are expected. The energy is minimised until a step gains under 3 meV, or for at most 16 steps (twice, if those still gain over 30), in PBEsol from the ground state's orbitals, and then in each other functional from the last one's. That aims at the state which grows out of the ground state, though where the hole pulls an empty level down, electrons can drift into it. Charges are Bader's, from critic2, and count the hole's own. They're only a rough guide to a shift, since a hole makes its atom's basin swell, and the border between two atoms of one element moves easily. So a species' gain of Bader electrons overstates what the hole draws from the slab, most of all where its atom is bonded to the surface. A bond here is a distance within about 0.4 Å of the sum of two covalent radii.", "scale": "The calculation gives only differences, so each functional is made to match one measured line of each element, which no shift depends on: Ta 4f7/2 at 21.6 eV from the Fermi level in tantalum (as given by the X-Ray Data Booklet), with HSE06 made to match r²SCAN on TaCl5 gas instead; F 1s at 694.31 eV in HF gas (as given by Beach, 1985); Hf 4f7/2 at 14.2 eV from the Fermi level in hafnium (as given by the X-Ray Data Booklet), with HSE06 made to match r²SCAN on HfCl4 gas instead; O 1s at 539.9 eV in H2O gas (as given by Ozaki et al., 2016). ", "known_errors": "Our lab check was on OH, water and small molecules on oxides, half of them on TiO₂. r²SCAN missed 14 measured shifts between two lines of one element in one sample by 0.30 eV on average, or 11% of their mean size (HSE06 by 0.31 eV and PBEsol by 0.29 eV), and by 1.1 at most, and had the right sign in 14 of the 14 of 0.2 eV or more. It missed 4 distances between lines of unlike elements by 0.34 eV on average, or 0.16% (HSE06 by 0.26 eV and PBEsol by 0.53 eV), and by 0.5 at most. That met our own marks. It had no case like this one, with such a species on this sort of substrate, so these values' errors may be larger. A transition metal's own line in a compound is less sure: r²SCAN missed 6 measured shifts of Ti, Cr, Fe and Co between gases by 0.45 eV on average, or 18% (HSE06 by 0.30 eV). The scale of Ta and Hf is set in a metallic crystal, and carries over to other materials less well. On such scales r²SCAN's binding energies of gases were off from measurements by -0.1 to +0.1 eV for Sn, -1.2 to -0.3 eV for Ti, -1.1 to -0.3 eV for Cr, +0.3 to +0.4 eV for Fe and +0.2 to +0.9 eV for Co (at most 0.3%), and no other element was tested. A distance between such a line and another element's has that error too, and shifts between like compounds should be surer. On the molecules by which we chose the PAW files, r²SCAN's shifts differed on average from those of all-electron PySCF, whose whole core relaxes, by 0.19 eV for Ta (6%; 3 molecules; 0.07 eV in the final-state part alone), 0.03 eV for F (3%; 8 molecules; 0.01 eV in the final-state part alone), 0.04 eV for Hf (2%; 3 molecules; 0.25 eV in the final-state part alone) and 0.03 eV for O (2%; 8 molecules; 0.05 eV in the final-state part alone). In tests on a few insulators and semiconductors, a line moved by 0.03 eV on average and 0.16 at most with the holes twice as far apart, at the same coverage (21 holes, in PBEsol); by 0.03 eV on average and 0.10 at most with a thicker slab (9 holes, in PBEsol); by 0.01 eV on average and 0.08 at most with a finer k-mesh (15 holes, in PBEsol); by 0.03 eV on average and 0.13 at most with a cutoff of 600 eV and exact projectors (9 holes, in r²SCAN). Between our thin slabs of one compound, the distance of the substrate's own lines from each other varies by up to about 0.4 eV (0.7 in SrTiO₃). No shift of a surface species from a free molecule was checked against measurements, and such a one also has the error of the face's vacuum level. The lines are for this coverage, and include the field of the species in the other cells. In three PBEsol tests outside metals, a quarter of the coverage moved a line by 0.14 to 0.37 eV, or 14 to 27% of the species' change to the vacuum level. A line also depends on its structure: bonds 0.02 Å shorter moved one molecule's Hf 4f by 0.22 eV.", "substrate": {"about": "Its own lines are of a hole on one atom near the clean slab's middle, which is only 6 Å under its outermost atoms, moved by their initial-state shifts to the mean of that element's atoms there.", "binding_energy_eV": {"Hf 4f7/2": {"r²SCAN": 20.53, "HSE06": 20.5, "PBEsol": 20.19}, "O 1s": {"r²SCAN": 534.35, "HSE06": 534.35, "PBEsol": 534.51}}, "standard_deviation_of_those_atoms'_levels_in_r²SCAN_eV": {"Hf": 0.2, "O": 0.3}, "electronic_permittivity_in_the_slab's_middle_in_r²SCAN": 4.4, "change_of_the_vacuum_level_from_the_clean_face's_in_r²SCAN_eV": 0.96}, "lines": [{"line": "Ta 4f7/2", "atom": "Ta1", "which_is": "Ta in TaF5, bonded to 5 F, and to 2 O of the surface", "atoms_like_it_with_itself": 1, "bond_lengths_ang": {"F": [1.86, 1.88, 1.89, 2.05, 2.11], "surface O": [2.1, 2.1]}, "height_over_the_clean_face's_outermost_heavy_atom_ang": -0.4, "doubt": "Its energy was slow to settle, probably as electrons drifted into a level that the hole pulls down. So every functional's value may include some or all of that transfer, and a measured line may be split, or lie higher. ", "binding_energy_eV": {"r²SCAN": 32.68, "HSE06": 32.86, "PBEsol": 32.02}, "shifts": [{"from": "free TaF5's Ta bonded to 5 F", "eV": {"r²SCAN": -3.3, "HSE06": -3.28, "PBEsol": -3.31}, "initial-state_part_in_r²SCAN_eV": -1.38, "final-state_part_in_r²SCAN_eV": -1.92}], "in_r²SCAN": {"bader_charge_without_and_with_the_hole_e": [3.12, 3.05], "species'_gain_of_bader_electrons_with_the_hole": 0.48, "correction_for_the_hole's_images_already_included_eV": 2.74}}, {"line": "F 1s", "atom": "F2", "which_is": "F in TaF5, bonded to Ta, and to Hf of the surface", "atoms_like_it_with_itself": 1, "bond_lengths_ang": {"Ta": [2.11], "surface Hf": [2.18]}, "height_over_the_clean_face's_outermost_heavy_atom_ang": -0.4, "binding_energy_eV": {"r²SCAN": 689.77, "HSE06": 689.74, "PBEsol": 689.73}, "shifts": [{"from": "free TaF5's F bonded to Ta (the mean of 5 such atoms, at 693.10 eV in r²SCAN, which lie from 692.56 to 693.46)", "eV": {"r²SCAN": -3.33, "HSE06": -3.38, "PBEsol": -3.35}, "initial-state_part_in_r²SCAN_eV": -1.99, "final-state_part_in_r²SCAN_eV": -1.34}], "in_r²SCAN": {"bader_charge_without_and_with_the_hole_e": [-0.74, -0.01], "species'_gain_of_bader_electrons_with_the_hole": 0.22, "correction_for_the_hole's_images_already_included_eV": 2.74}}, {"line": "F 1s", "atom": "F3", "which_is": "F in TaF5, bonded to Ta, and to Hf of the surface", "atoms_like_it_with_itself": 1, "bond_lengths_ang": {"Ta": [2.05], "surface Hf": [2.15]}, "height_over_the_clean_face's_outermost_heavy_atom_ang": -1.2, "binding_energy_eV": {"r²SCAN": 690.41, "HSE06": 690.41, "PBEsol": 690.33}, "shifts": [{"from": "free TaF5's F bonded to Ta (the mean of 5 such atoms, at 693.10 eV in r²SCAN, which lie from 692.56 to 693.46)", "eV": {"r²SCAN": -2.69, "HSE06": -2.71, "PBEsol": -2.75}, "initial-state_part_in_r²SCAN_eV": -1.29, "final-state_part_in_r²SCAN_eV": -1.4}], "in_r²SCAN": {"bader_charge_without_and_with_the_hole_e": [-0.72, 0.0], "species'_gain_of_bader_electrons_with_the_hole": 0.2, "correction_for_the_hole's_images_already_included_eV": 2.65}}, {"line": "F 1s", "atom": "F4", "which_is": "F in TaF5, bonded to Ta", "atoms_like_it_with_itself": 3, "bond_lengths_ang": {"Ta": [1.86]}, "height_over_the_clean_face's_outermost_heavy_atom_ang": 1.4, "binding_energy_eV": {"r²SCAN": 689.71, "HSE06": 689.7, "PBEsol": 689.7}, "shifts": [{"from": "free TaF5's F bonded to Ta (the mean of 5 such atoms, at 693.10 eV in r²SCAN, which lie from 692.56 to 693.46)", "eV": {"r²SCAN": -3.39, "HSE06": -3.41, "PBEsol": -3.38}, "initial-state_part_in_r²SCAN_eV": -2.08, "final-state_part_in_r²SCAN_eV": -1.31}], "in_r²SCAN": {"bader_charge_without_and_with_the_hole_e": [-0.62, 0.06], "species'_gain_of_bader_electrons_with_the_hole": 0.26, "range_of_the_like_atoms'_initial-state_shifts_from_this_one_eV": [-0.08, 0.24], "correction_for_the_hole's_images_already_included_eV": 3.0}}, {"line": "Hf 4f7/2", "atom": "Hf5", "which_is": "surface Hf bonded to 6 O, and to F of the species", "atoms_like_it_with_itself": 2, "bond_lengths_ang": {"O": [1.99, 2.05, 2.06, 2.13, 2.25, 2.27], "species F": [2.15]}, "height_over_the_clean_face's_outermost_heavy_atom_ang": -3.3, "binding_energy_eV": {"r²SCAN": 20.78, "HSE06": 20.78, "PBEsol": 20.42}, "shifts": [{"from": "the substrate's own line", "eV": {"r²SCAN": 0.26, "HSE06": 0.28, "PBEsol": 0.23}, "initial-state_part_in_r²SCAN_eV": 0.15, "final-state_part_in_r²SCAN_eV": 0.11}], "in_r²SCAN": {"bader_charge_without_and_with_the_hole_e": [2.64, 2.8], "correction_for_the_hole's_images_already_included_eV": 2.39}}, {"line": "O 1s", "atom": "O6", "which_is": "surface O bonded to H and 2 Hf, and to Ta of the species", "atoms_like_it_with_itself": 1, "bond_lengths_ang": {"H": [0.96], "Hf": [2.25, 2.42], "species Ta": [2.1]}, "height_over_the_clean_face's_outermost_heavy_atom_ang": -2.4, "binding_energy_eV": {"r²SCAN": 536.95, "HSE06": 537.01, "PBEsol": 536.91}, "shifts": [{"from": "the substrate's own line", "eV": {"r²SCAN": 2.61, "HSE06": 2.66, "PBEsol": 2.4}, "initial-state_part_in_r²SCAN_eV": 1.62, "final-state_part_in_r²SCAN_eV": 0.99}], "in_r²SCAN": {"bader_charge_without_and_with_the_hole_e": [-1.31, -0.85], "correction_for_the_hole's_images_already_included_eV": 2.54}}, {"line": "O 1s", "atom": "O7", "which_is": "surface O bonded to H and Hf, and to Ta of the species", "atoms_like_it_with_itself": 1, "bond_lengths_ang": {"H": [1.01], "Hf": [2.16], "species Ta": [2.1]}, "hydrogen_bonds": ["donated to O, 1.68 Å from the H"], "height_over_the_clean_face's_outermost_heavy_atom_ang": -1.5, "binding_energy_eV": {"r²SCAN": 536.26, "HSE06": 536.29, "PBEsol": 536.25}, "shifts": [{"from": "the substrate's own line", "eV": {"r²SCAN": 1.91, "HSE06": 1.94, "PBEsol": 1.74}, "initial-state_part_in_r²SCAN_eV": 1.08, "final-state_part_in_r²SCAN_eV": 0.83}], "in_r²SCAN": {"bader_charge_without_and_with_the_hole_e": [-1.32, -0.81], "correction_for_the_hole's_images_already_included_eV": 2.65}}], "agreement_of_the_functionals": {"shifts_whose_sign_they_agree_on": 7, "shifts_whose_sign_they_disagree_on": 0, "their_mean_span": "0.10 eV, or 4% of the shifts' mean size"}, "clean_face's_top_atoms'_binding_energies_in_r²SCAN_eV": ["O bonded to H and 2 Hf, 2.6 Å deep: 535.39", "O bonded to H and 2 Hf, 1.3 Å deep: 536.52", "Hf bonded to 6 O, 3.3 Å deep: 20.79", "O bonded to H and Hf, 1.5 Å deep: 535.20", "Hf bonded to 7 O, 3.3 Å deep: 20.74", "O bonded to 3 Hf, 3.4 Å deep: 534.43", "O bonded to 4 Hf, 3.5 Å deep: 533.94", "O bonded to 4 Hf, 3.2 Å deep: 534.44"], "structure": {"about": "In Å, with z along the outward normal. The atoms with lines are numbered, and the rest of the species and the slab's nearest atoms follow.", "cell_ang": [[11.045, 0.0, 0.0], [-0.301, 10.819, 0.0], [0.0, 0.0, 24.0]], "atoms": ["Ta1 0.00 0.00 0.00", "F2 -1.00 1.86 0.03", "F3 1.33 1.38 -0.74", "F4 -0.05 0.44 1.81", "Hf5 1.24 1.51 -2.88", "O6 -0.58 0.59 -1.93", "O7 0.07 -1.83 -1.04", "F -1.73 -0.71 0.30", "F 1.66 -0.74 0.49", "H -1.08 -0.04 -2.47", "H -0.48 -2.51 -0.53", "O 0.29 1.01 -4.56", "O 2.15 3.10 -3.83", "O 3.25 1.07 -2.75", "O -0.09 3.17 -2.79", "Hf 1.04 -2.76 -2.72", "Hf -1.79 2.68 -1.84", "H -3.09 -2.34 -0.20", "O 1.54 -0.72 -3.19", "H -1.23 4.20 0.40", "O -1.64 4.33 -0.45", "O -0.53 -4.07 -2.27", "O -2.35 1.69 -3.56", "O -1.30 -3.72 0.29", "H -3.70 0.93 -0.56", "O -3.33 1.19 -1.40", "O -3.39 -2.91 -0.92", "H -0.65 -4.14 0.85", "Hf 4.09 2.45 -4.09", "Hf 0.99 -0.72 -5.32", "Hf 0.77 4.49 -4.44", "O 3.06 -2.62 -2.44", "Hf 3.78 -0.85 -3.31"]}, "run_times": ["the ground state of a slab in VASP, in PBEsol and then r²SCAN and then HSE06, with its answer to a field (111 atoms): 1,761 s on 16 vCPUs (Intel Xeon).", "a core hole of a slab in VASP, in PBEsol and then r²SCAN and then HSE06, 7 runs (111 atoms): 1,157 to 1,654 s each on 16 vCPUs (AMD EPYC, Intel Xeon)."]}